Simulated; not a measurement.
{"formula": "InB5O8(OH)2", "space_group": "C2", "property": "Seebeck coefficient against doping and temperature", "of": {"carriers": "electrons"}, "method": {"name": "Boltzmann equation at a constant relaxation time, on r²SCAN's bands with spin–orbit coupling", "program": "The DFT code and BoltzTraP2 26.3.1", "known_error": "In our only tests with gaps over 1 eV in r²SCAN, on three oxides and TiCoSb, whose gaps reach 2.2 eV, it fell short of all 14 measured coefficients, typically by a third. Our checks add no k-points between the lines that a note describes, so a value can occasionally be off by several times what they show, above all where many bands cross near an edge, as in a supercell."}, "notes": ["Each mass is that of one parabolic band with as many electrons and the same conductivity or Seebeck coefficient.", "The values without an axis are for grains of all orientations side by side. In so low a symmetry the axes are the conductivity's principal ones, which are found anew at each doping and temperature.", "While one sign of carrier conducts, the coefficient depends on how the relaxation time changes with energy, and not on its length. The second set of values has scattering in proportion to the density of states, which in doped crystals missed measurements by more, nearly always falling short, and sometimes had the wrong sign.", "The highest power factor is sought among the dopings of 10¹⁷ to 10²¹ per cm³ that give the coefficient the carriers' own sign, and leave the Fermi level within 0.5 eV of the gap.", "Doping only moves the Fermi level in the static crystal's bands, which is crude at 10²¹ per cm³. Phonon drag and polarons are left out, and whether the crystal can be so doped or so heated isn't calculated.", "The remaining notes are on the crystal's structure and ground state.", "The gap in r²SCAN is typically 20 to 30% too narrow, by our tests."], "values": {"net_doping_per_cm3": [1e+18, 1e+19, 1e+20, 1e+21], "seebeck_coefficient_microvolt_per_K": {"300 K": [-514, -318, -140, -30], "600 K": [-617, -420, -229, -72], "900 K": [-685, -487, -291, -110]}, "seebeck_coefficient_with_scattering_by_density_of_states_microvolt_per_K": {"300 K": [-458, -262, -87, 36], "600 K": [-554, -357, -165, -1], "900 K": [-627, -429, -233, -48]}, "seebeck_coefficient_by_axis_microvolt_per_K": {"best conducting": {"300 K": [-514, -319, -143, -42], "600 K": [-624, -427, -237, -84], "900 K": [-694, -496, -300, -120]}, "second": {"300 K": [-514, -317, -137, -32], "600 K": [-608, -410, -229, -71], "900 K": [-685, -486, -290, -108]}, "third": {"300 K": [-515, -319, -141, -10], "600 K": [-618, -420, -219, -58], "900 K": [-675, -477, -281, -99]}}, "conductivity_over_relaxation_time_1e18_per_ohm_m_s": {"300 K": [0.021, 0.2, 1.9, 8.8], "600 K": [0.013, 0.13, 1.2, 6.0], "900 K": [0.0066, 0.065, 0.62, 4.0]}, "conductivity_over_relaxation_time_by_axis_1e18_per_ohm_m_s": {"best conducting": {"300 K": [0.021, 0.21, 1.9, 10], "600 K": [0.014, 0.14, 1.2, 7.0], "900 K": [0.0073, 0.072, 0.69, 4.6]}, "second": {"300 K": [0.021, 0.21, 1.9, 8.8], "600 K": [0.012, 0.12, 1.1, 5.9], "900 K": [0.0063, 0.063, 0.59, 3.8]}, "third": {"300 K": [0.02, 0.2, 1.8, 7.2], "600 K": [0.012, 0.12, 1.1, 5.2], "900 K": [0.0061, 0.06, 0.57, 3.4]}}, "fermi_level_above_the_conduction_band_bottom_eV": {"300 K": [-0.09, -0.03, 0.05, 0.2], "600 K": [-0.26, -0.14, -0.01, 0.15], "900 K": [-0.47, -0.29, -0.11, 0.09]}, "conductivity_mass_in_electron_masses": {"300 K": [1.4, 1.4, 1.5, 3.2], "600 K": [2.2, 2.2, 2.4, 4.7], "900 K": [4.3, 4.3, 4.6, 7.1]}, "seebeck_mass_in_electron_masses": {"300 K": [1.2, 1.2, 1.2, 1.0], "600 K": [1.3, 1.3, 1.3, 1.2], "900 K": [1.5, 1.5, 1.5, 1.3]}, "highest_power_factor_over_relaxation_time_1e10_W_per_m_K2_s": {"300 K": 3.7, "600 K": 6.5, "900 K": 6.7}, "doping_at_that_power_factor_per_cm3": {"300 K": 9e+19, "600 K": 2e+20, "900 K": 3e+20}, "seebeck_coefficient_at_that_power_factor_microvolt_per_K": {"300 K": -148, "600 K": -176, "900 K": -192}, "gap_of_these_bands_eV": 5.39}, "structure": {"cell": {"a": 4.377, "b": 7.856, "c": 8.594, "beta": 104}, "sites": [["In", "2a", 0, 0.0009, 0], ["H", "4c", 0.2197, 0.4819, 0.4248], ["B", "2b", 0, 0.7451, 0.5], ["B", "4c", 0.0966, 0.6725, 0.2246], ["B", "4c", 0.1129, 0.343, 0.22], ["O", "4c", 0.1403, 0.646, 0.3953], ["O", "4c", 0.1831, 0.5116, 0.1558], ["O", "4c", 0.2289, 0.3207, 0.819], ["O", "4c", 0.2395, 0.7075, 0.8501], ["O", "4c", 0.2466, 0.8525, 0.6037]], "relaxed_in": "r²SCAN", "starting_structure": "a calculated one from the Materials Cloud three-dimensional crystals database, as copied in the data set Massive Atomic Diversity"}, "ground_state": {"method": "r²SCAN", "program": "dft", "energy_above_hull_meV_per_atom": 0, "magnetic_order": "none"}, "notes_on_the_results": {"notes": ["The bands have a gap of 5.39 eV, against a gap of 5.39 eV without spin–orbit coupling.", "Within 0.3 eV of their bottom, the conduction bands have minima at Γ (one valley), at the zone-boundary point k = (0, 1, 0.5) (one valley, 0.27 eV higher) and at the zone-boundary point k = (0.5, 0.5, 0) (2 valleys, 0.29 eV higher). Here k is in the reciprocal axes of the conventional cell. Valleys with a barrier of under 15 meV between them count as one. Where two bands cross, the interpolation can make the crossing look like a valley.", "The sums count the calculated bands' states within 1.2 eV of the band edges, with BoltzTraP2's limit on the Fermi function's argument (fd._FD_XMAX) set to 60. For the second set, our script finds the mean squared velocity at each energy in bins of 0.005 meV, on up to eight randomly shifted k-meshes.", "BoltzTraP2 interpolated the bands from 651 k-points that symmetry leaves distinct, and misses further points near the edges by about 1 meV. The crystal's lattice planes lie up to 8.3 Å apart, so each k-point near a band edge was put on a line of 16 across the zone, at right angles to those planes. As a check, the sums were repeated with lines of half as many, and with a Fourier series that is smoother from one line to the next, each time with other random shifts. That changes the given tables of Seebeck coefficients and conductivities by 1% or less, with a coefficient's size taken as at least 86 μV/K and at most 500."]}, "run_times": {"this_property": ["r²SCAN+SOC single point with band energies, 2 runs (18 atoms, 75 k-points): 18 s (bands at 93 k-points) and 21 s (bands at 108 k-points) on 16 vCPUs (AMD EPYC).", "r²SCAN+SOC single point with band energies, 2 runs (18 atoms, 75 k-points, bands at 248 k-points): 37 to 53 s each on 16 vCPUs.", "BoltzTraP2, band interpolation and Boltzmann transport, 3 runs (18 atoms, 20 bands): from 62 s (327 irreducible k-points) to 74 s (651 irreducible k-points) on 4 vCPUs (Intel Xeon), summing to 3.5 min.", "BoltzTraP2, band interpolation and search for valleys (18 atoms, 20 bands, 161 irreducible k-points): 3 s on 4 vCPUs (AMD EPYC).", "Together these used 49 vCPU-minutes."]}}